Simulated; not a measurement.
{"formula": "PdSeO4", "space_group": "C2/c", "property": "point defect", "of": {"defect": "O vacancy", "site": ["O", "8f", 0.1766, 0.0809, 0.7827]}, "method": {"name": "DD-RSH-CAM supercell at one k-point, with the atoms held where r²SCAN left them after a search in PBEsol, and corrected for its size", "program": "VASP 6.6.1, with our DFT code for the band gap and the permittivities, and pydefect 0.10.1 for the correction", "known_error": "Seven anion vacancies' levels were 0.2 eV from measured ones on average."}, "notes": ["VASP then ran DD-RSH-CAM on three of the defect's structures and on the perfect cell, with the atoms held. Those are the states that were stable in r²SCAN or might become so, and the hybrid hasn't tested any other charge. The valence-band top is the perfect cell's highest level, moved by r²SCAN's step from its k-point to the true top, and the gap of 5.6 eV is DD-RSH-CAM's by our DFT code. DD-RSH-CAM's share of exact exchange falls from 100% at short range to 24% at long range, which is the inverse of the crystal's electronic permittivity, and is half way between at 0.4 Å. Where a band edge is made of d levels whose shell isn't full, DD-RSH-CAM's gap can be far too wide: by 1 to 3 eV in the monoxides from MnO to NiO (Liu et al., 2020, J. Phys.: Condens. Matter 32, 015502). In our tests it is 0.7 eV too wide in TiO₂, whose shell is empty, and in LiCoO₂, whose cobalt has no moment, it is 6.5 eV where HSE06 gives 4.2.", "The remaining notes are on the crystal's structure and ground state.", "In our tests on compounds of Rh, Ir, Pd, Pt or Au with oxygen or a halogen, the gap in r²SCAN was typically 30 to 50% narrower than HSE06's, which may itself be too wide."], "caution": "Some of these results are doubtful; see the notes after them.", "values": {"host_band_gap_eV": 5.58, "stable_charges": [0, -1], "further_charges_may_be_stable": true, "transition_levels": [{"charges": "0/-1", "above_valence_band_eV": 3.44, "below_conduction_band_eV": 2.15}]}, "structure": {"cell": {"a": 7.961, "b": 5.883, "c": 7.925, "beta": 96.81}, "sites": [["Pd", "4c", 0.25, 0.25, 0], ["Se", "4e", 0, 0.0712, 0.25], ["O", "8f", 0.0186, 0.2311, 0.0799], ["O", "8f", 0.1766, 0.0809, 0.7827]], "relaxed_in": "r²SCAN", "starting_structure": "a calculated one from the Materials Project"}, "ground_state": {"method": "r²SCAN", "program": "our DFT code", "energy_above_hull_meV_per_atom": 77, "magnetic_order": "none"}, "notes_on_the_results": {"notes": ["Charges from +2 to −2 were calculated, in a supercell of 48 atoms whose images lie 9.9 Å apart. There, at one mean-value k-point, away from Γ, VASP relaxed 13 defect structures with PBEsol, and then, with r²SCAN, the best at each charge that the defect held. A relaxation stops, often at its first step in the second functional, once it is predicted to gain under 4 meV more in the first or 8 meV in the second, and that gain is counted. One that runs out of steps may have up to 50 meV left. The size correction (after Kumagai and Oba) uses a static permittivity of 4.9 to 6.6 by axis. Of two sites it is on the one that is lowest at a charge of +2, by 0.42 eV in PBEsol. Its other charges were started only there, and on another site its levels may differ.", "As the Fermi level rises through the gap, the defect's charge goes from 0 to −1. (0/−1) lies 3.44 eV above the valence-band top and 2.15 eV below the conduction-band bottom. No positive state was found to be stable in the gap.", "Counting from the valence-band top, the study from r²SCAN's energies, in HSE06's gap of 3.3 eV, has (0/−1) at 2.25 eV. That puts (0/−1) 1.05 eV below HSE06's conduction-band bottom.", "At a charge of 0, its nearest Se (at first 1.66 Å away) moves about 0.35 Å inwards, and its nearest Pd (at first 2.01 Å away) moves about 0.25 Å inwards. At a charge of −1, with one unpaired electron and 82% of the atoms' spin on one Pd, its nearest Se (at first 1.66 Å away) moves about 0.35 Å inwards, and its nearest Pd (at first 2.01 Å away) moves about 0.3 Å inwards.", "At a charge of −1, DD-RSH-CAM leaves a force of 2.7 eV/Å, net of any in the perfect cell, on an atom, so that state might gain up to some tenths of an eV by relaxing.", "The study in r²SCAN has these doubts, which the hybrid hasn't tested. At a charge of +2, the Se that has lost its O may regain a fourth bond by sharing an anion from nearby. Two thirds of such vacancies relaxed to that form in our runs, but no starting structure had it, and this one may have missed it. Of eight that missed it and were repeated in a larger supercell, two reached it there, in zircon-type YVO₄ and ScVO₄, and their energies fell by 1.7 and 1.0 eV. So here the energy at +2 may be too high, and a level too low or missing.", "The remaining notes are on the crystal's structure and ground state.", "Learned potentials relaxed some other structures of this formula and put them higher, and DFT didn't calculate them, so one may still be lower."]}, "run_times": {"this_property": ["Our DFT code, r²SCAN DFPT permittivity and Born charges with their ground state (12 atoms, 96 k-points, further k-points of its own for the field's response): 27 s on 16 vCPUs (AMD EPYC).", "Our DFT code, RPA@r²SCAN dielectric matrix at one q-point with its ground state (12 atoms, 3 k-points, 769 empty bands, 150 eV screening cutoff): 11 s on 16 vCPUs (AMD EPYC).", "Our DFT code, DD-RSH-CAM single point (12 atoms, 48 k-points): 47 s on 16 vCPUs (AMD EPYC).", "Our DFT code, DD-RSH-CAM's screened stand-in single point with band energies (12 atoms, 48 k-points, bands at 6 k-points): 82 s on 16 vCPUs (AMD EPYC).", "Our DFT code, r²SCAN single point (12 atoms, 48 k-points): 10 s on 4 vCPUs (Intel Xeon Platinum 8488C).", "Our DFT code, HSE06 single point with band energies (12 atoms, 48 k-points, bands at 6 k-points): 73 s on 16 vCPUs (AMD EPYC).", "Our DFT code, r²SCAN single point with band energies (12 atoms, 108 k-points, bands at 4 k-points): 9 s on 4 vCPUs (AMD EPYC).", "Our DFT code, r²SCAN DFPT Γ-point phonons, permittivity and Born charges with their ground state (12 atoms, 96 k-points, further k-points of its own for the field's response): 41 s on 16 vCPUs (Intel Xeon).", "pydefect, finite-size charge corrections, 14 runs: 2 to 3 s each on 4 vCPUs, summing to 32 s.", "Its runs, timed or not, include those on the perfect crystal, and the semilocal search for the defect's structures."]}}